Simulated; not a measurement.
{"formula": "Mn2Te2Se", "space_group": "R-3m", "property": "orbital make-up of the electronic states", "method": {"name": "r²SCAN+rVV10, with Löwdin's projections of the states", "program": "our DFT code", "known_error": "In our tests on 61 crystals, our DFT code and VASP agreed within 0.05 eV on a centre and 1 point on a share nine times in ten, but another choice of orbitals often changes a share by 10 to 60% of itself, and typically moves a centre by 0.1 eV, or by 0.3 for an early metal's d and 0.7 for a metal's p."}, "notes": ["Our DFT code projects the states on free atoms' orbitals, made orthogonal by Löwdin's method, and our own script averages over energy, so counts and shares are approximate.", "A shell's centre is the mean energy of the middle 80% of its filled states, over all its element's atoms, and its marks are the means around their 10% and 90% points. Its count includes its share of the bonds, so a formally empty shell has one too.", "Energies are from the Fermi level, and states are counted down to −12 eV, or −17 for Te 5s, Te 5p and Se 4p. A shell may have gaps between its marks, so its centre is a mean and needn't be a level. Weight in a distant band can pull a mark far out, and the centre too.", "Densities of states are of both spins, and are converged to about 5%, except beside narrow peaks and in dips. Those at the Fermi level are averaged over about 0.1 eV, so beside a steep edge they take in its tail.", "The rest of the states lies in shells that aren't named, such as most elements' outer s, or in no orbital, as between the atoms. Most metals' empty p shells aren't projected on, so their neighbours' counts and shares take in part of that weight.", "These states are calculated without spin–orbit coupling, which would split Se 4p and Te 5p.", "The remaining notes are on the crystal's structure and ground state.", "Without a U, r²SCAN+rVV10 can turn an insulating sulfide or selenide with moments into a metal, as r²SCAN did GaV₄S₈ in our tests, though most such metals had no gap in HSE06 either.", "r²SCAN+rVV10 can give a metal moments that are too large, or that the real one lacks, and can choose the wrong order.", "r²SCAN's large moments on Mn made several metals' volumes over 5% too large in our tests."], "caution": "The crystal's structure or ground state is in some doubt; see the notes after the results.", "structure": {"cell": {"a": 3.803, "c": 29.04}, "sites": [["Mn", "6c", 0, 0, 0.3881], ["Te", "6c", 0, 0, 0.2237], ["Se", "3a", 0, 0, 0]], "relaxed_in": "r²SCAN+rVV10", "starting_structure": "a calculated one from the Alexandria database"}, "values": {"filled_shells": {"Mn 3d": {"electrons_per_atom": 5.4, "centre_eV": -3.63, "lower_mark_eV": -4.9, "upper_mark_eV": -1.9}, "Te 5s": {"electrons_per_atom": 1.9, "centre_eV": -11.24, "lower_mark_eV": -12.0, "upper_mark_eV": -7.9}, "Te 5p": {"electrons_per_atom": 4.5, "centre_eV": -2.72, "lower_mark_eV": -5.0, "upper_mark_eV": -0.8}, "Se 4p": {"electrons_per_atom": 4.9, "centre_eV": -3.97, "lower_mark_eV": -5.8, "upper_mark_eV": -1.5}}, "states_at_the_fermi_level_per_eV_per_atom": 0.28, "mean_states_per_eV_per_atom_in_ranges_from_the_fermi_level": {"−1.5 to 0 eV": 0.46, "−0.3 to 0 eV": 0.33, "0 to 0.3 eV": 0.28, "0 to 1.5 eV": 0.53}, "shares_at_the_fermi_level_percent": {"Te 5p": 65, "Mn 3d": 18, "Se 4p": 11, "Te 5s": 1, "the rest": 6}, "states_at_the_fermi_level_per_eV_per_atom_of_its_element": {"Mn 3d": 0.12, "Te 5s": 0.005, "Te 5p": 0.45, "Se 4p": 0.15}}, "ground_state": {"method": "r²SCAN+rVV10", "program": "our DFT code", "energy_above_hull_meV_per_atom": 63, "magnetic_order": "ferromagnetic"}, "notes_on_the_results": {"notes": ["Within 1.5 eV of the Fermi level the density of states, per eV and atom and averaged over about 0.1 eV, is highest (1.25) at +1.45 eV. Within 1.5 eV of the Fermi level it is lowest (0.27) at +0.10 eV.", "The remaining notes are on the crystal's structure and ground state.", "The Mn ions lie on a symmetry axis and, by a rough count from the net moment, may have their d level partly filled, and no run started from a Jahn–Teller distortion that alternates from ion to ion. So r²SCAN+rVV10 could have missed a gap that needs such a distortion, or an order of the orbitals or charges."]}, "run_times": {"this_property": ["Our DFT code, r²SCAN+rVV10 single point with density of states (5 atoms, 11×11×11 k-mesh, 20×20×20 k-mesh for the density of states, spin-polarised): 54 s on 16 vCPUs (AMD EPYC)."]}}